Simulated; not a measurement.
{"formula": "K3NpF8", "space_group": "I4/mmm", "property": "magnetic ordering temperature, exchange couplings and magnons", "method": {"name": "r²SCAN+U (U = 1 eV on Np) fit to collinear orders' energies, with a classical Monte Carlo", "program": "The DFT code and UppASD 6.0.2", "known_error": "Our tests had too few crystals with such spins to give its error."}, "notes": ["These values belong to the calculated collinear order, which may well not be the real one, and another order would have others.", "The couplings are from the energies of collinear orders, with the relaxed crystal held. 6 runs were made, in cells of up to 24 atoms. The k-meshes have 24 to 36 points.", "The remaining notes are on the crystal's structure and ground state.", "The ground state's moments on neptunium are the spins alone, without the orbital moments that spin–orbit coupling brings. The real moments on neptunium, and their order, may be quite different, or they may vanish.", "r²SCAN+U can choose the wrong magnetic order, or give one to a crystal that really has none."], "caution": "The crystal's structure or ground state is in some doubt; see the notes after the results.", "values": {"curie_temperature_K": null}, "structure": {"cell": {"a": 5.911, "c": 11.651}, "sites": [["K", "2a", 0, 0, 0], ["K", "4d", 0, 0.5, 0.25], ["Np", "2b", 0, 0, 0.5], ["F", "16m", 0.2144, 0.2144, 0.3919]], "relaxed_in": "r²SCAN+U (U = 1 eV on Np)", "starting_structure": "a calculated one, made by putting other elements into a structure from the Materials Project or the Crystallography Open Database and relaxing it with the learned potential PET-OMat"}, "ground_state": {"method": "r²SCAN+U", "program": "dft", "energy_above_hull_meV_per_atom": 0, "magnetic_order": "ferromagnetic", "kind_of_order_is_decided_in_this_method": false}, "notes_on_the_results": {"notes": ["Because of the f moments of Np, none of the figures below is given as a value.", "They are fitted to E = −Σ J e·e over pairs of unit vectors, so a positive J favours parallel spins. There are 3 couplings, out to 8.4 Å, which take in those of longer bonds. They have as many terms as there are energies, so nothing tests the fit. The spins are Np 2.0 μB, by the orders' net moments. Spin–orbit coupling is left out, and the functional describes the f moments of Np badly, so what follows may be far from the truth.", "No coupling reaches 0.01 meV, so its spins are as good as free, and there are no values.", "The remaining notes are on the crystal's structure and ground state.", "The magnetic order is undecided, since the lowest states are too close to rank with confidence."]}, "run_times": {"this_property": ["r²SCAN+U single point, 6 runs (24 atoms, spin-polarised): from 29 s (36 k-points) to 63 s (24 k-points) on 4 vCPUs, summing to 4.1 min."]}}